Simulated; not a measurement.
{"formula": "PrIrGe2", "space_group": "Immm", "property": "electric field gradients and quadrupole couplings", "method": {"name": "r²SCAN", "program": "our DFT code", "known_error": "These runs use's own PAW data, which differ from the ground state's."}, "notes": ["The gradients are for atoms at rest. Vzz is the tensor's principal value of largest size. A coupling is the size of eQVzz/h, for the isotope's tabulated quadrupole moment Q (Stone, IAEA, INDC(NDS)-0833, 2021). A site's number counts its element's sites in the structure's order.", "Spin–orbit coupling is left out, which can move the gradients at and beside Ir. In our tests it moved some heavy elements' by next to nothing, and Bi's in Bi₂Se₃ by over half.", "In our tests on five metals of lanthanides with 4f in the core, each relaxed in both codes, our DFT code's and VASP's gradients at atoms other than the lanthanide and Pt differed by up to a quarter, and small ones and their asymmetries by more.", "Any hyperfine field from the 4f moments of Pr is left out.", "The remaining notes are on the crystal's structure and ground state.", "Pr is calculated as trivalent, with its 4f electrons held in the core, so their moment and levels are left out. Its PAW file is pslibrary's, regenerated with an added f projector that was set by agreement with VASP.", "The ground state's values with spin–orbit coupling are our DFT code's without it, plus the changes that VASP finds in r²SCAN, since our DFT code can't add it with our PAW files that hold 4f electrons in the core."], "caution": "Some of these results are doubtful; see the notes after them.", "values": {"sites": {"Pr1": {"Vzz_1e21_V_per_m2": null}, "Pr2": {"Vzz_1e21_V_per_m2": null}, "Ir": {"Vzz_1e21_V_per_m2": -16.0, "asymmetry": 0.87, "Vzz_axis": "at 40° to its shortest bond (to Ge)", "isotope": "191Ir", "quadrupole_coupling_size_MHz": 317, "highest_NQR_line_MHz": 177}, "Ge1": {"Vzz_1e21_V_per_m2": -15.0, "asymmetry": 0.36, "isotope": "73Ge", "quadrupole_coupling_size_MHz": 71.3, "highest_NQR_line_MHz": 11.8}, "Ge2": {"Vzz_1e21_V_per_m2": -5.49, "asymmetry": 0.72, "isotope": "73Ge", "quadrupole_coupling_size_MHz": 26.0, "highest_NQR_line_MHz": 4.15}, "Ge3": {"Vzz_1e21_V_per_m2": 11.7, "asymmetry": 0.19, "isotope": "73Ge", "quadrupole_coupling_size_MHz": 55.5, "highest_NQR_line_MHz": 9.22}}}, "structure": {"cell": {"a": 4.401, "b": 8.98, "c": 16.279}, "sites": [["Pr", "4g", 0, 0.2416, 0], ["Pr", "4i", 0, 0, 0.2069], ["Ir", "8l", 0, 0.2465, 0.3534], ["Ge", "4i", 0, 0, 0.4216], ["Ge", "4j", 0.5, 0, 0.0773], ["Ge", "8l", 0, 0.3444, 0.1989]], "relaxed_in": "r²SCAN", "starting_structure": "a calculated one from the Materials Project"}, "ground_state": {"method": "r²SCAN", "program": "our DFT code", "energy_above_hull_meV_per_atom": 5, "magnetic_order_without_4f_moments": "none"}, "notes_on_the_results": {"notes": ["In 10²¹ V/m², Vzz comes out as +10.9 (asymmetry 0.66) at Pr1 and −6.39 (asymmetry 0.46) at Pr2. That isn't given as a value, since the 4f electrons are frozen as a round shell, which leaves out their own gradient.", "By Löwdin's projections in our DFT code, Ir's d orbitals hold 8.08 electrons, and dxy + dx²−y² − (dxz + dyz)/2 − dz² is −0.03, with z along the axis of Vzz. These counts move charge from anions to cations, so they compare only between sites with like neighbours, and to about 0.03 electron. A positive imbalance makes Vzz more positive, but uneven p orbitals, which aren't counted, often outweigh it.", "The gradient at Ir is less sure than the known error says.", "At Ge1, Ge2 and Ge3, a coarser mesh of k-points may change the gradient by up to a quarter, or by 0.04 × 10²¹ V/m² where it is small.", "Where the asymmetry is near 1, Vzz's sign and axis say little.", "The remaining notes are on the crystal's structure and ground state.", "The crystal lies 5 meV per atom above another structure of this formula, one built by analogy with a form of PrCoGe₂, in space group Cmcm."]}, "run_times": {"this_property": ["Our DFT code, r²SCAN single point with electric field gradients (16 atoms, 648 k-points): 4.5 min on 4 vCPUs (Intel Xeon).", "Our DFT code, r²SCAN single point with electric field gradients on a coarser k-mesh as a check (16 atoms, 288 k-points): 82 s on 4 vCPUs (Intel Xeon).", "Our DFT code, r²SCAN single point (16 atoms, 288 k-points): 22 s on 16 vCPUs (AMD EPYC).", "Together these used 29 vCPU-minutes."]}}